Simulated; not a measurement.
{"formula": "Ga2SiF6", "space_group": "Pnnm", "property": "phonon spectrum", "method": {"name": "harmonic phonons by finite displacements in r²SCAN", "program": "The DFT code for the forces and phonopy 4.13 for the interpolation, with our own scripts for the force constants and sums", "known_error": "In our tests of r²SCAN on insulators without moments, the highest optical frequency at Γ, without any longitudinal shift, was typically 1.3% from the measured one (91 crystals) and the entropy at 298 K 1.2% (62), with nine in ten within about 6 and 4%, but one soft polar mode was 30% too low."}, "notes": ["The force constants are from frozen waves at 8 distinct wavevectors, on a superlattice that is at least 10 Å across.", "The LO–TO splitting is from Born charges and ε∞ found by perturbation theory with r²SCAN.", "The optical frequencies at Γ are without the shift of the longitudinal modes.", "The sums over the modes are given whether or not the crystal survives to each temperature, and leave out anharmonicity and thermal expansion.", "An instability between the calculated wavevectors could be missed, as could a weak one to a uniform strain.", "The Debye temperature is that of a Debye spectrum with the same mean frequency, and can lie far from the usual one, which rests on the sound waves.", "The dispersion's lines are in the reciprocal axes of the conventional cell, and run from Γ up to the wave that doubles the primitive cell. A point with * is interpolated, which is least sure for the lowest branches, and can make a real mode imaginary. At ζ = 0 the longitudinal modes have their shift for that direction.", "Wavevectors q are in the reciprocal axes of the conventional cell.", "The remaining notes are on the crystal's structure and ground state.", "The gap of a halide in r²SCAN is typically 25 to 35% too narrow, by our tests."], "caution": "Some of these results are doubtful; see the notes after them.", "structure": {"cell": {"a": 7.27, "b": 7.873, "c": 5.353}, "sites": [["Ga", "4g", 0.4263, 0.2182, 0], ["Si", "2a", 0, 0, 0], ["F", "4g", 0.1108, 0.1902, 0], ["F", "8h", 0.1457, 0.9284, 0.2245]], "relaxed_in": "r²SCAN", "starting_structure": "a calculated one from the Alexandria database"}, "values": {"has_imaginary_modes": null, "highest_frequency_cm-1": 772, "optical_frequencies_at_gamma_cm-1": [21, 27, 43, 43, 49, 57, 63, 72, 73, 78, 89, 93, 96, 99, 111, 120, 123, 125, 130, 172, 172, 239, 240, 258, 268, 271, 276, 373, 377, 379, 379, 389, 424, 449, 450, 450, 454, 454, 462, 465, 469, 471, 479, 642, 644, 688, 688, 691, 691, 716, 739], "highest_longitudinal_frequency_at_gamma_cm-1": 772, "frequencies_at_zone_boundary_cm-1": {"q = (0, 1/2, 0)": [21, 21, 30, 30, 31, 31, 50, 50, 59, 59, 68, 68, 83, 83, 91, 91, 105, 105, 116, 116, 162, 162, 178, 178, 239, 239, 266, 266, 272, 272, 376, 376, 378, 378, 399, 399, 449, 449, 454, 454, 458, 458, 465, 465, 487, 487, 643, 643, 689, 689, 704, 704, 754, 754], "q = (1/2, 0, 0)": [23, 23, 30, 30, 34, 34, 51, 51, 62, 62, 68, 68, 85, 85, 90, 90, 115, 115, 116, 116, 146, 146, 182, 182, 240, 240, 260, 260, 272, 272, 376, 376, 380, 380, 403, 403, 449, 449, 454, 454, 461, 461, 470, 470, 484, 484, 643, 643, 690, 690, 707, 707, 738, 738], "q = (1/2, 1/2, 0)": [25, 25, 27, 27, 38, 38, 57, 57, 58, 58, 67, 67, 89, 89, 90, 90, 93, 93, 117, 117, 166, 166, 178, 178, 239, 239, 263, 263, 272, 272, 376, 376, 379, 379, 398, 398, 449, 449, 454, 454, 464, 464, 464, 464, 489, 489, 643, 643, 688, 688, 689, 689, 759, 759], "q = (1/2, 1/2, 1/2)": [31, 31, 52, 52, 62, 62, 63, 63, 69, 69, 77, 77, 81, 81, 83, 83, 107, 107, 107, 107, 154, 154, 167, 167, 253, 253, 254, 254, 273, 273, 377, 377, 390, 390, 393, 393, 456, 456, 461, 461, 463, 463, 468, 468, 483, 483, 642, 642, 688, 688, 711, 711, 723, 723], "q = (1/2, 0, 1/2)": [35, 35, 49, 49, 54, 54, 65, 65, 72, 72, 76, 76, 77, 77, 88, 88, 98, 98, 117, 117, 147, 147, 170, 170, 252, 252, 254, 254, 290, 290, 376, 376, 384, 384, 393, 393, 451, 451, 458, 458, 461, 461, 475, 475, 479, 479, 642, 642, 687, 687, 691, 691, 758, 758], "q = (0, 1/2, 1/2)": [36, 36, 42, 42, 54, 54, 65, 65, 72, 72, 78, 78, 86, 86, 89, 89, 102, 102, 112, 112, 147, 147, 160, 160, 251, 251, 261, 261, 274, 274, 374, 374, 382, 382, 409, 409, 451, 451, 458, 458, 460, 460, 473, 473, 483, 483, 642, 642, 688, 688, 690, 690, 736, 736], "q = (0, 0, 1/2)": [36, 36, 43, 43, 55, 55, 64, 64, 75, 75, 78, 78, 81, 81, 86, 86, 100, 100, 123, 123, 140, 140, 160, 160, 253, 253, 260, 260, 289, 289, 374, 374, 386, 386, 398, 398, 455, 455, 459, 459, 464, 464, 464, 464, 473, 473, 642, 642, 689, 689, 700, 700, 744, 744]}, "dispersion_cm-1": {"(ζ, 0, 0)": {"ζ = 0": [0, 0, 0, 21, 27, 43, 43, 52, 57, 63, 72, 73, 78, 89, 93, 96, 111, 117, 120, 123, 125, 168, 172, 172, 239, 240, 268, 268, 271, 276, 373, 377, 379, 379, 389, 424, 449, 450, 450, 454, 454, 465, 469, 470, 471, 489, 642, 644, 688, 688, 691, 716, 739, 757], "ζ = 1/4*": [15, 19, 22, 27, 29, 39, 46, 52, 56, 65, 71, 72, 80, 89, 92, 92, 112, 116, 117, 119, 134, 159, 177, 180, 240, 240, 263, 266, 269, 275, 374, 378, 379, 380, 393, 416, 449, 449, 454, 454, 454, 465, 469, 470, 477, 488, 643, 644, 688, 691, 692, 723, 728, 751], "ζ = 1/2": [23, 23, 30, 30, 34, 34, 51, 51, 62, 62, 68, 68, 85, 85, 90, 90, 115, 115, 116, 116, 146, 146, 182, 182, 240, 240, 260, 260, 272, 272, 376, 376, 380, 380, 403, 403, 449, 449, 454, 454, 461, 461, 470, 470, 484, 484, 643, 643, 690, 690, 707, 707, 738, 738]}, "(0, ζ, 0)": {"ζ = 0": [0, 0, 0, 21, 27, 43, 43, 49, 59, 63, 72, 73, 78, 89, 93, 99, 101, 111, 120, 125, 130, 172, 172, 185, 239, 240, 258, 268, 271, 276, 373, 377, 379, 379, 389, 424, 449, 450, 450, 454, 454, 462, 466, 469, 479, 489, 642, 644, 688, 691, 691, 712, 739, 764], "ζ = 1/4*": [11, 16, 24, 26, 29, 39, 40, 51, 58, 64, 68, 71, 78, 90, 92, 94, 102, 112, 112, 119, 148, 169, 173, 184, 239, 240, 261, 269, 270, 275, 374, 377, 378, 379, 391, 415, 449, 450, 452, 454, 454, 463, 465, 466, 483, 489, 642, 643, 688, 690, 696, 710, 744, 762], "ζ = 1/2": [21, 21, 30, 30, 31, 31, 50, 50, 59, 59, 68, 68, 83, 83, 91, 91, 105, 105, 116, 116, 162, 162, 178, 178, 239, 239, 266, 266, 272, 272, 376, 376, 378, 378, 399, 399, 449, 449, 454, 454, 458, 458, 465, 465, 487, 487, 643, 643, 689, 689, 704, 704, 754, 754]}, "(0, 0, ζ)": {"ζ = 0": [0, 0, 0, 21, 27, 43, 43, 49, 57, 63, 72, 73, 78, 89, 96, 99, 111, 120, 123, 125, 130, 157, 172, 172, 239, 244, 258, 271, 276, 291, 373, 377, 379, 379, 389, 424, 449, 450, 450, 454, 462, 463, 465, 469, 471, 479, 642, 644, 688, 688, 691, 716, 739, 772], "ζ = 1/4*": [16, 22, 41, 46, 48, 51, 54, 55, 63, 68, 69, 71, 76, 89, 93, 94, 107, 110, 123, 126, 129, 152, 163, 167, 247, 249, 258, 266, 281, 291, 375, 377, 379, 383, 390, 414, 452, 456, 457, 457, 461, 462, 463, 466, 471, 476, 642, 643, 687, 690, 706, 709, 722, 765], "ζ = 1/2": [36, 36, 43, 43, 55, 55, 64, 64, 75, 75, 78, 78, 81, 81, 86, 86, 100, 100, 123, 123, 140, 140, 160, 160, 253, 253, 260, 260, 289, 289, 374, 374, 386, 386, 398, 398, 455, 455, 459, 459, 464, 464, 464, 464, 473, 473, 642, 642, 689, 689, 700, 700, 744, 744]}}, "density_of_states": {"bin_width_cm-1": 40, "percent_of_modes": [7, 17, 13, 4, 4, 0, 10, 1, 0, 10, 1, 16, 2, 0, 0, 0, 4, 7, 4, 0]}, "mean_frequency_cm-1": 299, "mean_frequency_by_element_cm-1": {"Ga": 89, "Si": 547, "F": 327}, "debye_temperature_of_the_mean_frequency_K": 573, "widest_gap_cm-1": 152, "branch_groups": [{"branches": 24, "range_cm-1": [0, 185], "kinetic_energy_percent": {"Ga": 49, "F": 46}}, {"branches": 6, "range_cm-1": [239, 291], "kinetic_energy_percent": {"F": 98}}, {"branches": 6, "range_cm-1": [373, 424], "kinetic_energy_percent": {"F": 99}}, {"branches": 10, "range_cm-1": [449, 490], "kinetic_energy_percent": {"F": 89, "Si": 10}}, {"branches": 2, "range_cm-1": [642, 644], "kinetic_energy_percent": {"F": 100}}, {"branches": 6, "range_cm-1": [686, 772], "kinetic_energy_percent": {"Si": 63, "F": 36}}], "zero_point_energy_meV_per_atom": 55.5, "vibrational_free_energy_meV_per_atom": {"50 K": 54, "100 K": 50, "200 K": 33, "298 K": 7, "600 K": -108, "1000 K": -318}, "vibrational_entropy_J_per_K_mol_atoms": {"50 K": 5.3, "100 K": 11.6, "200 K": 21.2, "298 K": 28.6, "600 K": 44.0, "1000 K": 56.2}, "isochoric_heat_capacity_J_per_K_mol_atoms": {"50 K": 7.1, "100 K": 11.2, "200 K": 16.9, "298 K": 20.1, "600 K": 23.4, "1000 K": 24.4}, "isochoric_specific_heat_at_298_K_J_per_g_K": 0.642, "mean_on_site_force_constant_N_per_m": {"Ga": 46, "Si": 596, "F": 163}, "rms_displacement_along_one_axis_at_298_K_Å": null, "rms_displacement_along_one_axis_at_0_K_Å": null, "rms_displacement_by_axis_at_298_K_Å": null}, "ground_state": {"method": "r²SCAN", "program": "dft", "energy_above_hull_meV_per_atom": 104, "magnetic_order": "none"}, "notes_on_the_results": {"notes": ["The zone's boundary is listed only where a wave doubles the cell. The softest mode there has 61% of its kinetic energy on F and 35% on Ga. F moves furthest.", "A mode at Γ or on the zone's boundary is too soft, beside the calculation's noise, to be sure of its frequency or that it's real, so the displacements are unsettled and may be far off, and the sums at 50 to 200 K are less sure than the rest.", "The remaining notes are on the crystal's structure and ground state.", "The crystal's relaxation began in space group P2_1/c with 18 atoms in the primitive cell, and ended within 0.03 Å of the higher symmetry of space group Pnnm."]}, "run_times": {"this_property": ["r²SCAN single point (18 atoms, 64 k-points): 15 s on 4 vCPUs (AMD EPYC).", "r²SCAN single point, 73 runs: from 8 s (18 atoms, 64 k-points) to 43 s (36 atoms, 32 k-points) on 16 vCPUs, summing to 22 min.", "r²SCAN DFPT permittivity and Born charges with their ground state (18 atoms, 36 k-points, further k-points of its own for the field's response): 16 s on 16 vCPUs (AMD EPYC).", "phonopy, phonon spectrum and thermal properties from given force constants (18 atoms): 3 s on 4 vCPUs (AMD EPYC).", "phonopy, phonon density of states from given force constants (18 atoms): 2 s on 4 vCPUs (AMD EPYC).", "phonopy, phonon dispersion from given force constants (18 atoms): 1 s on 4 vCPUs (AMD EPYC).", "Together these used 6.1 vCPU-hours."]}}